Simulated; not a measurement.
{"formula": "CsLiCeBr6", "space_group": "P-31c", "property": "electric field gradients and quadrupole couplings", "method": {"name": "r²SCAN+rVV10", "program": "dft", "known_error": "In our tests on 74 crystals, 83 quadrupole couplings of various elements lay typically 10% from the measured ones, and within 25% four times in five, though small ones can be far off."}, "notes": ["The gradients are for atoms at rest. Vzz is the tensor's principal value of largest size. A coupling is the size of eQVzz/h, for the isotope's tabulated quadrupole moment Q (Stone, IAEA, INDC(NDS)-0833, 2021).", "Spin–orbit coupling is left out, which can move the gradients at and beside Ce. In our tests it moved some heavy elements' by next to nothing, and Bi's in Bi₂Se₃ by over half.", "The remaining notes are on the crystal's structure and ground state.", "r²SCAN leaves the 4f electron of trivalent Ce at the Fermi level, which can make an insulator a metal. A partly filled 4f shell has several states in r²SCAN, and a calculation can end in one that is up to 0.1 eV per atom above the lowest.", "The gap of a halide in r²SCAN+rVV10 is typically 25 to 35% too narrow, by our tests."], "caution": "The crystal's structure or ground state is in some doubt; see the notes after the results.", "structure": {"cell": {"a": 7.051, "c": 16.289}, "sites": [["Cs", "2b", 0, 0, 0], ["Li", "2c", "1/3", "2/3", 0.25], ["Ce", "2d", "2/3", "1/3", 0.25], ["Br", "12i", 0.0054, 0.3666, 0.1519]], "relaxed_in": "r²SCAN+rVV10", "starting_structure": "a calculated one from the Alexandria database"}, "values": {"sites": {"Cs": {"Vzz_1e21_V_per_m2": -5.19, "asymmetry": 0.0, "isotope": "133Cs", "quadrupole_coupling_size_MHz": 0.431, "highest_NQR_line_MHz": 0.092}, "Li": {"Vzz_1e21_V_per_m2": -0.009, "asymmetry": 0.0, "isotope": "7Li", "quadrupole_coupling_size_MHz": 0.009, "highest_NQR_line_MHz": 0.0045}, "Ce": {"Vzz_1e21_V_per_m2": -0.26, "asymmetry": 0.0}, "Br": {"Vzz_1e21_V_per_m2": 7.74, "asymmetry": 0.62, "Vzz_axis": "towards a neighbouring Ce", "isotope": "79Br", "quadrupole_coupling_size_MHz": 57.8, "highest_NQR_line_MHz": 30.7}}}, "ground_state": {"method": "r²SCAN+rVV10", "program": "dft", "energy_above_hull_meV_per_atom": 52, "magnetic_order": "none"}, "notes_on_the_results": {"notes": ["By Löwdin's projections, Br's p orbital along the axis of Vzz holds 1.70 electrons, and the two across it 1.84 each on average. These counts move charge from anions to cations, so they compare only between sites with like neighbours, and to about 0.03 electron. In our tests an imbalance of under 0.2 electron followed the gradient poorly.", "The remaining notes are on the crystal's structure and ground state.", "Its Ce comes out tetravalent, with no moment, which is doubtful in a compound without N, O, F or Cl: in our tests Ce was trivalent in all 30 such compounds that had a gap and a measured structure, though most of their formulas ask for that. So the real crystal, if it exists, may have moments on Ce, and then a narrower gap or none, whatever the method's usual error."]}, "run_times": {"this_property": ["r²SCAN+rVV10 single point with electric field gradients (18 atoms, 75 k-points): 42 s on 16 vCPUs (Intel Xeon).", "r²SCAN+rVV10 single point (18 atoms, 75 k-points): 43 s on 16 vCPUs (Intel Xeon).", "Together these used 23 vCPU-minutes."]}}